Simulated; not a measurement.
{"material": "Ba₀.₅Ca₀.₅HfO₃/PbZrO₃ on LaInO₃(001)", "family": "junctions of perovskite oxides", "design": {"substrate": "LaInO3", "face": "001", "first": "Ba0.5Ca0.5HfO3", "second": "PbZrO3"}, "junction": "Ba₀.₅Ca₀.₅HfO₃/PbZrO₃ on LaInO₃(001)", "structure": "perovskite", "substrate": "LaInO₃", "face": "(001)", "method": {"program": "dft", "version": "0.2.0 for most permittivities and relaxations of superlattices", "settings": "PAW at 520 eV. Each layer is relaxed in r²SCAN as a strained bulk crystal. Its band edges are those of a dielectric-dependent hybrid, which is PBE0 with its share of exact exchange set once to the inverse of the layer's electronic permittivity in r²SCAN. r²SCAN adds the shifts from a finer k-mesh and from spin–orbit coupling. The potentials at the atoms of an r²SCAN superlattice line up the two layers, whose middles are held while the interfaces relax, and the barriers are the mean of its two interfaces'."}, "check_against_measurements": {"summary": "The barrier for holes was compared with five measured junctions (Schafranek et al., 2011; Treske et al., 2015; Baniecki et al., 2017; Kim et al., 2019; Hoffmann et al., 2026), which are too few for a verdict. Two of the five are photoemission values that their authors think 0.3 and 0.4 eV too small, and two more junctions were left out since laboratories disagree. Its mean error was 0.58 eV in a value, more than the measured values' mean size of 0.34 eV, and 0.43 eV in a change between two junctions, which beats predicting no change (0.73 eV) only through one of the five. Two barriers calculated as 1.1 eV were measured as 0.16 and 0.30 eV, and one calculated as −0.54 eV as 0.15 eV. HSE06, which hadn't been chosen beforehand, did better on the same five, with 0.37 eV in a value and 0.16 eV in a change. The barrier for electrons did worse than predicting no change, with a mean error of 1.2 eV on six junctions, whose values were derived from valence offsets and gaps, or from tunnelling fits that their authors call underestimates (Kim et al., 2017 and 2019; Cho et al., 2021). Alloys and the gaps are unchecked.", "properties": {"barrier for holes": {"bar": "missed, with too few cases, an error in a change of 0.43 eV, against a bar of 0.35 and 0.73 for predicting no change, and an error in a value of 0.58 eV, against a bar of 0.17", "least_change_taken_as_resolved": "0.75 eV"}}, "failed": {"barrier for electrons": "an error in a change of 0.83 eV, against a bar of 0.13 and 0.27 for predicting no change"}}, "warnings": "An alloy is one small ordered cell, the interfaces are undoped, and the atoms don't vibrate. Whether a layer could be grown, or would relax its strain, separate or take another structure, is untested. Each bulk layer keeps a centre of inversion, so a ferroelectric is calculated unpolarised. The superlattice's free planes can polarise. In five junctions with a titanate, barring their moves in the plane changed the r²SCAN line-up by up to 0.05 eV. Relaxed in the DFT code's r²SCAN, eleven alloys' lattice constants lay from 0.1% below to 0.8% above the interpolated ones, so an alloy's strains can be out by that much. Two B cations in equal amounts are in rock-salt order, whose gap may be far from a random alloy's. The layers share an AO plane at one interface and a BO₂ plane at the other, and the barriers are the mean of the two. Those planes leave no charge even where the cations' valences differ, so any electron gas is left out.", "definitions": "The barrier for electrons is the second layer's conduction edge less the first's, and that for holes is the first's valence edge less the second's. Of the four methods, the last is the result, and the only one that the check against measurements speaks of. The substrate only sets the lattice in the plane. Strain is positive under tension, against a lattice that in an alloy is interpolated linearly between calculated ones.", "barriers_from_the_first_layer_into_the_second_eV": {"r²SCAN": {"electrons": -0.679, "holes": -0.641}, "HSE06": {"electrons": -0.845, "holes": -0.908}, "dielectric-dependent hybrid": {"electrons": -1.048, "holes": -1.22}, "that hybrid with spin–orbit coupling": {"electrons": -1.346, "holes": -1.196}}, "calculated_alignment": "straddling (type I)", "layers": [{"material": "Ba₀.₅Ca₀.₅HfO₃", "is_an_ordered_model_of_an_alloy": true, "strains_along_the_cell_vectors_in_the_plane_percent": [1.13, 1.13], "principal_strains_in_the_plane_percent": [1.13, 1.13], "strain_along_the_growth_percent": 0.04, "mean_bonds_A": {"Hf–O": 2.096}, "mean_B_O_B_angles_degrees": {"in the plane": 160.0, "across the plane": 156.1}, "electronic_permittivity_r2scan": 4.22, "share_of_exact_exchange": 0.237, "orbitals_of_the_edges_r2scan": {"valence": {"O 2p": 0.991}, "conduction": {"O 2p": 0.028, "Hf 5d": 0.971}}, "gap_eV": {"r²SCAN": 4.476, "HSE06": 5.499, "dielectric-dependent hybrid": 6.134, "that hybrid with spin–orbit coupling": 6.078}, "structure_before_relaxing_A": {"symbols": ["O", "O", "O", "O", "O", "O", "O", "O", "O", "O", "O", "O", "Hf", "Hf", "Hf", "Hf", "Ba", "Ca", "Ba", "Ca"], "cell": [[5.839, 0.0, 0.0], [0.0, 5.839, 0.0], [0.0, 0.0, 8.111335]], "positions": [[1.313775, 1.605725, -0.202775], [4.233275, 1.313775, 0.202775], [1.605725, 4.525225, -0.202775], [4.525225, 4.233275, 0.202775], [0.291962, 0.0, 2.027834], [2.627538, 2.9195, 2.027834], [1.313775, 1.605725, 4.258443], [4.233275, 1.313775, 3.852893], [1.605725, 4.525225, 4.258443], [4.525225, 4.233275, 3.852893], [-0.291962, 0.0, 6.083502], [3.211462, 2.9195, 6.083502], [0.0, 0.0, 0.0], [2.9195, 2.9195, 0.0], [0.0, 0.0, 4.055668], [2.9195, 2.9195, 4.055668], [2.9195, 0.0, 2.027834], [0.0, 2.9195, 2.027834], [2.9195, 0.0, 6.083502], [0.0, 2.9195, 6.083502]]}, "structure_after_relaxing_A": {"symbols": ["O", "O", "O", "O", "O", "O", "O", "O", "O", "O", "O", "O", "Hf", "Hf", "Hf", "Hf", "Ba", "Ca", "Ba", "Ca"], "cell": [[5.839, 0.0, 0.0], [0.0, 5.839, 0.0], [0.0, 0.0, 8.168939]], "positions": [[1.241347, 1.678169, 7.78184], [4.211494, 1.291994, 0.002614], [1.627506, 4.547006, 8.166325], [4.597653, 4.160831, 0.387099], [0.199959, 0.382539, 2.042235], [2.534174, 2.722984, 2.042235], [1.241347, 1.678169, 4.471569], [4.211494, 1.291994, 4.081856], [1.627506, 4.547006, 4.087084], [4.597653, 4.160831, 3.697371], [5.639041, -0.382539, 6.126704], [3.304826, 3.116016, 6.126704], [-0.0, -0.0, -0.0], [2.9195, 2.9195, -0.0], [-0.0, -0.0, 4.08447], [2.9195, 2.9195, 4.08447], [2.969123, -0.050767, 2.042235], [0.086768, 2.830116, 2.042235], [2.869877, 0.050767, 6.126704], [-0.086768, 3.008884, 6.126704]]}}, {"material": "PbZrO₃", "is_an_ordered_model_of_an_alloy": false, "strains_along_the_cell_vectors_in_the_plane_percent": [-0.12, -0.12], "principal_strains_in_the_plane_percent": [-0.12, -0.12], "strain_along_the_growth_percent": 0.03, "mean_bonds_A": {"Zr–O": 2.107}, "mean_B_O_B_angles_degrees": {"in the plane": 157.2, "across the plane": 157.6}, "electronic_permittivity_r2scan": 5.93, "share_of_exact_exchange": 0.169, "orbitals_of_the_edges_r2scan": {"valence": {"O 2p": 0.764, "Pb 6s": 0.227, "Pb 6p": 0.005}, "conduction": {"O 2s": 0.126, "O 2p": 0.053, "Zr 4s": 0.01, "Zr 5s": 0.012, "Zr 4d": 0.213, "Pb 6p": 0.586}}, "gap_eV": {"r²SCAN": 3.156, "HSE06": 3.746, "dielectric-dependent hybrid": 3.865, "that hybrid with spin–orbit coupling": 3.536}, "structure_before_relaxing_A": {"symbols": ["O", "O", "O", "O", "O", "O", "O", "O", "O", "O", "O", "O", "Zr", "Zr", "Zr", "Zr", "Pb", "Pb", "Pb", "Pb"], "cell": [[5.839, 0.0, 0.0], [0.0, 5.839, 0.0], [0.0, 0.0, 8.272945]], "positions": [[1.313775, 1.605725, -0.206836], [4.233275, 1.313775, 0.206836], [1.605725, 4.525225, -0.206836], [4.525225, 4.233275, 0.206836], [0.291933, 0.0, 2.068236], [2.627567, 2.9195, 2.068236], [1.313775, 1.605725, 4.343308], [4.233275, 1.313775, 3.929637], [1.605725, 4.525225, 4.343308], [4.525225, 4.233275, 3.929637], [-0.291933, 0.0, 6.204709], [3.211433, 2.9195, 6.204709], [0.0, 0.0, 0.0], [2.9195, 2.9195, 0.0], [0.0, 0.0, 4.136473], [2.9195, 2.9195, 4.136473], [2.9195, 0.0, 2.068236], [0.0, 2.9195, 2.068236], [2.9195, 0.0, 6.204709], [0.0, 2.9195, 6.204709]]}, "structure_after_relaxing_A": {"symbols": ["O", "O", "O", "O", "O", "O", "O", "O", "O", "O", "O", "O", "Zr", "Zr", "Zr", "Zr", "Pb", "Pb", "Pb", "Pb"], "cell": [[5.839, 0.0, 0.0], [0.0, 5.839, 0.0], [0.0, 0.0, 8.269684]], "positions": [[1.259546, 1.657997, 7.962715], [4.179046, 1.261503, 0.306969], [1.659954, 4.577497, 7.962715], [4.579454, 4.181003, 0.306969], [0.406933, 0.049077, 2.067421], [2.512567, 2.968577, 2.067421], [1.259546, 1.657997, 4.441811], [4.179046, 1.261503, 3.827873], [1.659954, 4.577497, 4.441811], [4.579454, 4.181003, 3.827873], [5.432067, -0.049077, 6.202263], [3.326433, 2.870423, 6.202263], [0.0, -0.0, 0.0], [2.9195, 2.9195, 0.0], [0.0, -0.0, 4.134842], [2.9195, 2.9195, 4.134842], [2.956763, -0.079656, 2.067421], [-0.037263, 2.839844, 2.067421], [2.882237, 0.079656, 6.202263], [0.037263, 2.999156, 6.202263]]}}], "superlattice": {"thicknesses_A": {"Ba₀.₅Ca₀.₅HfO₃": 22.5, "PbZrO₃": 26.9}, "atoms_held": [1, 3, 6, 8, 11, 14, 17, 20, 23, 26, 29, 31, 34, 36, 39, 42, 45, 48, 51, 53, 56, 59, 63, 66, 70, 73, 76, 79, 82, 85, 89, 92, 95, 98, 102, 105, 108, 111, 115, 118], "structure_before_relaxing_A": {"symbols": ["O", "O", "O", "O", "O", "O", "O", "O", "O", "O", "O", "O", "O", "O", "O", "O", "O", "O", "O", "O", "O", "O", "O", "O", "O", "O", "O", "O", "O", "O", "O", "O", "O", "Hf", "Hf", "Hf", "Hf", "Hf", "Hf", "Hf", "Hf", "Hf", "Hf", "Hf", "Ba", "Ba", "Ba", "Ca", "Ca", "Ca", "Ba", "Ba", "Ca", "Ca", "Ca", "O", "O", "O", "O", "O", "O", "O", "O", "O", "O", "O", "O", "O", "O", "O", "O", "O", "O", "O", "O", "O", "O", "O", "O", "O", "O", "O", "O", "O", "O", "O", "O", "O", "O", "O", "O", "O", "O", "O", "Zr", "Zr", "Zr", "Zr", "Zr", "Zr", "Zr", "Zr", "Zr", "Zr", "Zr", "Zr", "Zr", "Pb", "Pb", "Pb", "Pb", "Pb", "Pb", "Pb", "Pb", "Pb", "Pb", "Pb", "Pb", "Pb"], "cell": [[5.839, 0.0, 0.0], [0.0, 5.839, 0.0], [0.0, 0.0, 49.341055]], "positions": [[1.241347, 1.678169, 48.953956], [1.241347, 1.678169, 7.78184], [1.241347, 1.678169, 15.950779], [4.211494, 1.291994, 8.171553], [4.211494, 1.291994, 16.340492], [1.627506, 4.547006, 49.338441], [1.627506, 4.547006, 8.166325], [1.627506, 4.547006, 16.335264], [4.597653, 4.160831, 8.556038], [4.597653, 4.160831, 16.724977], [0.199959, 0.382539, 2.042235], [0.199959, 0.382539, 10.211174], [0.199959, 0.382539, 18.380113], [2.534174, 2.722984, 2.042235], [2.534174, 2.722984, 10.211174], [2.534174, 2.722984, 18.380113], [1.241347, 1.678169, 4.471569], [1.241347, 1.678169, 12.640508], [1.241347, 1.678169, 20.809447], [4.211494, 1.291994, 4.081856], [4.211494, 1.291994, 12.250795], [4.211494, 1.291994, 20.419734], [1.627506, 4.547006, 4.087084], [1.627506, 4.547006, 12.256023], [1.627506, 4.547006, 20.424962], [4.597653, 4.160831, 3.697371], [4.597653, 4.160831, 11.86631], [4.597653, 4.160831, 20.035249], [5.639041, 5.456461, 6.126704], [5.639041, 5.456461, 14.295643], [3.304826, 3.116016, 6.126704], [3.304826, 3.116016, 14.295643], [3.304826, 3.116016, 22.464582], [0.0, 0.0, -0.0], [0.0, 0.0, 8.168939], [0.0, 0.0, 16.337878], [2.9195, 2.9195, 8.168939], [2.9195, 2.9195, 16.337878], [0.0, 0.0, 4.08447], [0.0, 0.0, 12.253409], [0.0, 0.0, 20.422348], [2.9195, 2.9195, 4.08447], [2.9195, 2.9195, 12.253409], [2.9195, 2.9195, 20.422348], [2.969123, 5.788233, 2.042235], [2.969123, 5.788233, 10.211174], [2.969123, 5.788233, 18.380113], [0.086768, 2.830116, 2.042235], [0.086768, 2.830116, 10.211174], [0.086768, 2.830116, 18.380113], [2.869877, 0.050767, 6.126704], [2.869877, 0.050767, 14.295643], [5.752232, 3.008884, 6.126704], [5.752232, 3.008884, 14.295643], [5.752232, 3.008884, 22.464582], [1.259546, 1.657997, 24.225034], [1.259546, 1.657997, 32.494718], [1.259546, 1.657997, 40.764402], [4.179046, 1.261503, 24.838972], [4.179046, 1.261503, 33.108656], [4.179046, 1.261503, 41.37834], [4.179046, 1.261503, 0.306969], [1.659954, 4.577497, 24.225034], [1.659954, 4.577497, 32.494718], [1.659954, 4.577497, 40.764402], [4.579454, 4.181003, 24.838972], [4.579454, 4.181003, 33.108656], [4.579454, 4.181003, 41.37834], [4.579454, 4.181003, 0.306969], [0.406933, 0.049077, 26.599424], [0.406933, 0.049077, 34.869108], [0.406933, 0.049077, 43.138792], [2.512567, 2.968577, 26.599424], [2.512567, 2.968577, 34.869108], [2.512567, 2.968577, 43.138792], [1.259546, 1.657997, 28.973814], [1.259546, 1.657997, 37.243498], [1.259546, 1.657997, 45.513182], [4.179046, 1.261503, 28.359876], [4.179046, 1.261503, 36.62956], [4.179046, 1.261503, 44.899244], [1.659954, 4.577497, 28.973814], [1.659954, 4.577497, 37.243498], [1.659954, 4.577497, 45.513182], [4.579454, 4.181003, 28.359876], [4.579454, 4.181003, 36.62956], [4.579454, 4.181003, 44.899244], [5.432067, 5.789923, 22.464582], [5.432067, 5.789923, 30.734266], [5.432067, 5.789923, 39.00395], [5.432067, 5.789923, 47.273634], [3.326433, 2.870423, 30.734266], [3.326433, 2.870423, 39.00395], [3.326433, 2.870423, 47.273634], [0.0, 0.0, 24.532003], [0.0, 0.0, 32.801687], [0.0, 0.0, 41.071371], [2.9195, 2.9195, 24.532003], [2.9195, 2.9195, 32.801687], [2.9195, 2.9195, 41.071371], [2.9195, 2.9195, 0.0], [0.0, 0.0, 28.666845], [0.0, 0.0, 36.936529], [0.0, 0.0, 45.206213], [2.9195, 2.9195, 28.666845], [2.9195, 2.9195, 36.936529], [2.9195, 2.9195, 45.206213], [2.956763, 5.759344, 26.599424], [2.956763, 5.759344, 34.869108], [2.956763, 5.759344, 43.138792], [5.801737, 2.839844, 26.599424], [5.801737, 2.839844, 34.869108], [5.801737, 2.839844, 43.138792], [2.882237, 0.079656, 22.464582], [2.882237, 0.079656, 30.734266], [2.882237, 0.079656, 39.00395], [2.882237, 0.079656, 47.273634], [0.037263, 2.999156, 30.734266], [0.037263, 2.999156, 39.00395], [0.037263, 2.999156, 47.273634]]}, "structure_after_relaxing_A": {"symbols": ["O", "O", "O", "O", "O", "O", "O", "O", "O", "O", "O", "O", "O", "O", "O", "O", "O", "O", "O", "O", "O", "O", "O", "O", "O", "O", "O", "O", "O", "O", "O", "O", "O", "Hf", "Hf", "Hf", "Hf", "Hf", "Hf", "Hf", "Hf", "Hf", "Hf", "Hf", "Ba", "Ba", "Ba", "Ca", "Ca", "Ca", "Ba", "Ba", "Ca", "Ca", "Ca", "O", "O", "O", "O", "O", "O", "O", "O", "O", "O", "O", "O", "O", "O", "O", "O", "O", "O", "O", "O", "O", "O", "O", "O", "O", "O", "O", "O", "O", "O", "O", "O", "O", "O", "O", "O", "O", "O", "O", "Zr", "Zr", "Zr", "Zr", "Zr", "Zr", "Zr", "Zr", "Zr", "Zr", "Zr", "Zr", "Zr", "Pb", "Pb", "Pb", "Pb", "Pb", "Pb", "Pb", "Pb", "Pb", "Pb", "Pb", "Pb", "Pb"], "cell": [[5.839, 0.0, 0.0], [0.0, 5.839, 0.0], [0.0, 0.0, 49.341055]], "positions": [[1.393173, 1.553429, 49.023789], [1.241347, 1.678169, 7.78184], [1.235934, 1.679075, 15.966065], [4.211494, 1.291994, 8.171553], [4.213297, 1.292674, 16.398222], [1.658497, 4.559829, 49.136587], [1.627506, 4.547006, 8.166325], [1.636153, 4.553167, 16.30195], [4.597653, 4.160831, 8.556038], [4.597476, 4.154405, 16.720704], [0.288002, 0.275721, 2.05114], [0.199959, 0.382539, 10.211174], [0.249676, 0.323644, 18.390986], [2.440379, 2.81426, 2.045341], [2.534174, 2.722984, 10.211174], [2.499138, 2.806364, 18.401328], [1.231071, 1.670157, 4.463982], [1.241347, 1.678169, 12.640508], [1.235024, 1.712018, 20.786971], [4.228713, 1.309887, 3.984759], [4.211494, 1.291994, 12.250795], [4.223158, 1.297831, 20.325328], [1.633154, 4.552837, 4.174464], [1.627506, 4.547006, 12.256023], [1.660881, 4.572916, 20.637501], [4.582922, 4.154146, 3.706095], [4.597653, 4.160831, 11.86631], [4.645871, 4.144591, 20.032068], [5.60991, 5.468717, 6.130821], [5.639041, 5.456461, 14.295643], [3.314352, 3.083543, 6.124302], [3.304826, 3.116016, 14.295643], [3.423346, 3.12958, 22.461779], [0.006091, -0.047226, 0.005658], [0.0, 0.0, 8.168939], [0.000791, -0.018775, 16.345238], [2.9195, 2.9195, 8.168939], [2.907121, 2.916402, 16.345218], [-0.00608, -0.036117, 4.082434], [0.0, 0.0, 12.253409], [0.011056, 0.027149, 20.445834], [2.888778, 2.919757, 4.082599], [2.9195, 2.9195, 12.253409], [2.947724, 2.892759, 20.447113], [2.943074, 5.786387, 2.027049], [2.969123, 5.788233, 10.211174], [2.966971, 5.752748, 18.405364], [-0.017982, 2.693279, 2.088208], [0.086768, 2.830116, 10.211174], [0.046058, 2.779901, 18.372709], [2.875616, 0.060761, 6.125167], [2.869877, 0.050767, 14.295643], [5.751568, 3.009821, 6.127977], [5.752232, 3.008884, 14.295643], [5.845904, 3.138613, 22.381936], [1.160698, 1.740353, 24.078315], [1.259546, 1.657997, 32.494718], [1.258183, 1.65609, 40.755341], [4.123529, 1.234243, 24.703813], [4.179046, 1.261503, 33.108656], [4.18011, 1.259887, 41.350628], [4.369693, 1.413676, 0.264291], [1.626094, 4.570861, 24.209548], [1.659954, 4.577497, 32.494718], [1.653712, 4.569807, 40.791176], [4.535446, 4.206635, 24.839339], [4.579454, 4.181003, 33.108656], [4.590992, 4.168361, 41.361206], [4.598371, 4.214715, 0.41674], [0.393978, -0.100461, 26.558885], [0.406933, 0.049077, 34.869108], [0.36046, 0.166374, 43.147054], [2.550967, 3.048236, 26.560817], [2.512567, 2.968577, 34.869108], [2.519745, 2.756583, 43.139928], [1.282523, 1.635954, 28.951742], [1.259546, 1.657997, 37.243498], [1.292156, 1.615489, 45.551739], [4.201194, 1.281088, 28.388588], [4.179046, 1.261503, 36.62956], [4.184566, 1.263743, 44.936186], [1.645773, 4.560401, 28.937766], [1.659954, 4.577497, 37.243498], [1.644652, 4.562177, 45.459684], [4.548931, 4.212078, 28.314514], [4.579454, 4.181003, 36.62956], [4.565976, 4.186382, 44.918678], [5.467518, 5.532076, 22.458559], [5.465146, 5.700717, 30.718469], [5.432067, 5.789923, 39.00395], [5.462382, 5.939464, 47.295485], [3.320766, 3.027442, 30.721118], [3.326433, 2.870423, 39.00395], [3.281932, 2.817138, 47.271005], [0.000929, 0.057132, 24.493253], [0.0, 0.0, 32.801687], [-0.003243, -0.011778, 41.066813], [2.882266, 2.87598, 24.478283], [2.9195, 2.9195, 32.801687], [2.930145, 2.947006, 41.067079], [2.969272, 2.93356, 0.007818], [-0.000884, 0.03975, 28.64396], [0.0, 0.0, 36.936529], [-0.009743, -0.052586, 45.218344], [2.91299, 2.874166, 28.649544], [2.9195, 2.9195, 36.936529], [2.932611, 2.963994, 45.213981], [2.95354, 5.607774, 26.5686], [2.956763, 5.759344, 34.869108], [2.953356, 5.976808, 43.153238], [5.76319, 3.068228, 26.548129], [5.801737, 2.839844, 34.869108], [5.842478, 2.750935, 43.131327], [2.93079, -0.110333, 22.48647], [2.873887, -0.079893, 30.69987], [2.882237, 0.079656, 39.00395], [2.851053, 0.177123, 47.243555], [0.023085, 3.05287, 30.724334], [0.037263, 2.999156, 39.00395], [0.064728, 2.728182, 47.335517]]}}, "run_times": ["r²SCAN relaxation of a strained layer in the DFT code, 4 runs (20 atoms): 28 to 102 s each on 16 vCPUs (AMD EPYC, Intel Xeon).", "r²SCAN bands and permittivity of a strained layer in the DFT code, 2 runs (20 atoms): 74 to 173 s each on 16 vCPUs (AMD EPYC).", "r²SCAN, HSE06, dielectric-dependent hybrid and spin–orbit levels of a strained layer in the DFT code, 2 runs (20 atoms): 200 to 418 s each on 16 vCPUs (Intel Xeon).", "r²SCAN relaxation of the superlattice (120 atoms): 276 s on 16 vCPUs (AMD EPYC)."]}